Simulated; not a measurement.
{"formula": "Na2InPuTe4", "space_group": "P2/m", "property": "relaxed structure and formation energy", "method": {"name": "r²SCAN+rVV10", "program": "dft", "known_error": "On compounds of Pa to Cm in our tests, with or without rVV10, it missed over 50 measured formation enthalpies by 0.07 to 0.08 eV per atom and 147 volumes by 2.2% on average."}, "notes": ["A learned potential took the relaxation's first steps, and DFT finished it. No distortion of lower symmetry was looked for, except any that an order of spins or orbitals brings, so the crystal may be unstable against one.", "The values with spin–orbit coupling rest on a further run, with no atom moved and the spins started along c. All the others leave it out. With Pa to Cm we haven't tested the coupling's effect on the formation energy against measurement, and it can differ much between functionals and between programs.", "The hull is built from a list of measured and predicted phases of these elements, in the same method. Most of those were relaxed by a learned potential and then loosely by DFT, which in a few left the potential's cell as it was.", "In our tests the cohesive energies of Th to Cm missed by up to 1 eV per atom.", "The density takes Pu's mass number as 244.", "The states at the Fermi level are averaged over about 0.1 eV.", "A label such as Na1 counts that element's sites, in the structure's order.", "The formation energy is relative to bcc Na, fcc In, distorted δ-Pu (not its usual form, antiferromagnetic in r²SCAN+rVV10, unlike the real metal) and trigonal Te.", "Our list of phases has no other structure of this formula, so none was compared.", "A partly filled 5f shell has several states in r²SCAN, and a calculation can end in one that is up to 0.1 eV per atom above the lowest, with another gap and another ranking of the magnetic orders. In our tests, r²SCAN's volumes for metals with moments on plutonium ran from 6% too small to 10% too large.", "The moments on plutonium are the spins alone, without the orbital moment, which opposes the spin and is usually as large or larger. The real moments on plutonium, and their order, may be quite different, and in many such metals they vanish. With five 5f electrons plutonium's real moment is about 1 μB at most, and with six it is zero, so a larger spin here doesn't mean a larger real moment.", "Plutonium has no stable isotope, so this crystal is radioactive.", "r²SCAN+rVV10 can give a metal moments that are too large, or that the real one lacks, and can choose the wrong order."], "caution": "Some of these results are doubtful; see the notes after them.", "structure": {"cell": {"a": 7.677, "b": 4.375, "c": 7.864, "beta": 109.05}, "sites": [["Na", "1a", 0, 0, 0], ["Na", "1e", 0.5, 0.5, 0], ["In", "1f", 0, 0.5, 0.5], ["Pu", "1g", 0.5, 0, 0.5], ["Te", "2m", 0.2302, 0, 0.727], ["Te", "2n", 0.2499, 0.5, 0.2598]], "relaxed_in": "r²SCAN+rVV10", "before_relaxation": {"source": "a calculated one from the Alexandria database", "space_group": "P2/m", "cell": {"a": 7.793, "b": 4.405, "c": 7.932, "beta": 108.98}, "sites": [["Na", "1a", 0, 0, 0], ["Na", "1e", 0.5, 0.5, 0], ["In", "1f", 0, 0.5, 0.5], ["Pu", "1g", 0.5, 0, 0.5], ["Te", "2m", 0.2363, 0, 0.7259], ["Te", "2n", 0.2559, 0.5, 0.266]]}}, "values": {"formation_energy_eV_per_atom": -1.004, "energy_above_hull_meV_per_atom": 43, "cohesive_energy_eV_per_atom": 3.33, "band_gap_eV": 0.0, "states_at_fermi_level_per_eV_per_atom": 0.12, "unenhanced_sommerfeld_coefficient_mJ_per_K2_per_mol_of_atoms": 0.29, "density_g_per_cm3": 6.09, "volume_Å3_per_atom": 31.21, "magnetic_order": "antiferromagnetic", "kind_of_order_is_decided_in_this_method": false, "net_moment_μB_per_formula_unit": 0.0, "formation_energy_with_spin_orbit_eV_per_atom": -0.992, "band_gap_with_spin_orbit_eV": 0.0, "states_at_fermi_level_with_spin_orbit_per_eV_per_atom": 0.18, "dimensions_of_bonding": 3, "is_polar": false, "nearest_neighbours_Å": {"In–Te": 3.01, "Pu–Te": 3.11, "Na–Te": 3.18}, "neighbours": {"Na1": "6 Te (4 at 3.18 and 2 at 3.20 Å) [NaTe₆ octahedron, angles 85 to 95°]", "Na2": "6 Te (2 at 3.23 and 4 at 3.28 Å) [NaTe₆ octahedron, angles 84 to 96°]", "In": "6 Te (4 at 3.01 and 2 at 3.10 Å) [InTe₆ octahedron, angles 87 to 93°]", "Pu": "6 Te (4 at 3.11 and 2 at 3.14 Å) [PuTe₆ octahedron]", "Te1": "2 In at 3.01 Å, 1 Pu at 3.14 Å and 3 Na (1 at 3.20 and 2 at 3.28 Å)", "Te2": "1 In at 3.10 Å, 2 Pu at 3.11 Å and 3 Na (2 at 3.18 and 1 at 3.23 Å)"}, "lowest_mixture_of_other_formulas": [{"formula": "NaInTe2", "space_group": "I4/mcm", "share_of_atoms": 0.5, "formation_energy_eV_per_atom": -0.729, "structure_is_from": "the Materials Project"}, {"formula": "NaPuTe2", "space_group": "R-3m", "share_of_atoms": 0.5, "formation_energy_eV_per_atom": -1.364, "structure_is_from": "Alexandria"}], "energy_above_that_mixture_meV_per_atom": 43}, "notes_on_the_results": {"notes": ["Through its 6 Te, Na1 shares edges with 6 Na, 4 In and 2 Pu, and corners with 6 Pu. Through its 6 Te, Na2 shares edges with 6 Na, 2 In and 4 Pu, and corners with 6 In. Through its 6 Te, In shares edges with 6 Na, 2 In and 4 Pu, and corners with 6 Na. Through its 6 Te, Pu shares edges with 6 Na, 4 In and 2 Pu, and corners with 6 Na.", "The magnetic order is undecided, since the lowest states are too close to rank with confidence.", "It has no gap, as the valence and conduction bands overlap, by at least 0.54 eV. DFT can miss strong correlation in the 5f bands of plutonium, so the real states at the Fermi level may be quite different.", "With spin–orbit coupling it has no gap, as the valence and conduction bands overlap by at least 0.33 eV. Without it there is none, as they overlap by at least 0.54 eV. The two overlaps come from different k-points, so a change in them needn't all be the coupling's."]}, "run_times": {"relaxation_and_ground_state": ["The learned potential PET-OMat, first guess at the structure, which DFT may not use (8 atoms): 12 s on 4 vCPUs (Intel Xeon).", "r²SCAN+rVV10 single point (8 atoms, 36 k-points, spin-polarised): 2.5 min on 4 vCPUs (Intel Xeon).", "r²SCAN+rVV10 single point, 13 runs (spin-polarised): from 11 s (8 atoms, 128 k-points, light settings) to 5.5 min (16 atoms, 210 k-points) on 16 vCPUs, summing to 16 min.", "r²SCAN+rVV10 single point (32 atoms, 32 k-points, spin-polarised, light settings): 14 min on 32 vCPUs (Intel Xeon).", "r²SCAN+rVV10 relaxation (8 atoms, 144 k-points, spin-polarised, 6 steps): 4.1 min on 16 vCPUs (Intel Xeon).", "r²SCAN+rVV10 single point with band energies, 3 runs (16 atoms, 210 k-points, spin-polarised): from 5.2 min (bands at 33 k-points) to 10 min (bands at 162 k-points) on 16 vCPUs (Intel Xeon), summing to 22 min.", "r²SCAN+rVV10 single point with density of states (16 atoms, 40 k-points, 320-point k-mesh for the density of states, spin-polarised): 3.3 min on 16 vCPUs (Intel Xeon).", "r²SCAN+rVV10+SOC single point with density of states (16 atoms, 40 k-points, 320-point k-mesh for the density of states): 12 min on 16 vCPUs (AMD EPYC).", "r²SCAN+rVV10+SOC single point with band energies (16 atoms, 40 k-points, bands at 12 k-points): 7.4 min on 16 vCPUs (AMD EPYC).", "Together these used 25 vCPU-hours."]}}